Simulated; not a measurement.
{"formula": "La8Ag", "space_group": "I4/mmm", "property": "optical response and colour of a metal", "method": {"name": "r²SCAN", "program": "dft", "known_error": "In our tests on 21 metals, its reflectance near 633 nm missed the measured one by 4 percentage points in the median, but by 19 to 28 in copper, TiN and AuAl₂, and in an earlier test by 38 in VN."}, "notes": ["The spectrum is that of independent particles, without local fields or spin–orbit coupling. The free electrons' damping isn't calculated, but taken as 0.1 eV. The transitions between bands are smeared by 0.1 eV, and their lifetimes, which would smooth peaks and dips, are left out.", "A reflectance is a flat surface's at normal incidence, and the colour is that of its mirror reflection in daylight. They and ε are means over polarisations. The film is free-standing and has that mean ε, and the sunlight is AM1.5G. The sphere is far smaller than the wavelength, and a value for a range is a mean over photon energy.", "r²SCAN misplaces the f levels of La, so the transitions from or to them are unreliable.", "The lowest plasmon is taken as the first energy at which ε₁ rises through zero with an ε₂ under 2, or under 5 if that zero is sharp. The strongest peak of energy loss can lie far higher. Over 8 eV ε₁ often grazes zero, so the plasmon can be many eV wide, and another zero could have counted. Its energy hasn't been tested against measurement."], "values": {"unscreened_plasma_energy_of_free_electrons_eV": 3.2, "least_unscreened_plasma_energy_over_polarisations_eV": 2.87, "polarisation_of_plasmon_and_onset": "along c", "lowest_plasmon_eV": 9.5, "interband_onset_eV": null, "reflectance_percent": {"450 nm": 74, "550 nm": 76, "633 nm": 75, "650 nm": 74}, "permittivity_at_633_nm": {"ε1": -20, "ε2": 23}, "interband_ε2": {"0.5 eV": 131, "0.75 eV": 90, "1 eV": 67, "1.25 eV": 50, "1.5 eV": 35, "2 eV": 22, "3 eV": 7.1, "5 eV": 3.6}, "plasmonic_quality_−ε1/ε2_at_633_nm": 0.87, "colour_CIELAB": {"L*": 90, "a*": -2, "b*": 1, "C*": 2}, "sunlight_absorbed_by_an_opaque_piece_percent": 25, "daylight_through_a_10_nm_film_percent": 20, "width_of_hyperbolic_range_eV": 0.0, "absorption_of_a_small_sphere_in_water_um2_per_um3": {"400 to 700 nm": 14, "700 to 1350 nm": 2.8}, "mean_interband_ε2_from_800_to_2500_nm": 70}, "structure": {"cell": {"a": 10.877, "c": 5.172}, "sites": [["La", "8h", 0.3286, 0.3286, 0], ["La", "8i", 0.3109, 0, 0], ["Ag", "2a", 0, 0, 0]], "relaxed_in": "r²SCAN", "starting_structure": "a calculated one from the Alexandria database"}, "ground_state": {"method": "r²SCAN", "program": "dft", "energy_above_hull_meV_per_atom": 76, "magnetic_order": "none"}, "notes_on_the_results": {"notes": ["The free electrons' plasma energy is 3.20 eV (2.9 across c and 3.8 along c). The plasmon is given for light polarised along c, where the crystal conducts best. With the transitions between bands, the lowest plasmon lies at 9.50 eV, where that polarisation's ε₁ rises through zero and ε₂, with the free electrons' part, is 0.36.", "For light polarised along c, the ε₂ of the transitions between bands is already over 1 at 0.3 eV, the lowest energy that is looked at, so no onset is given. A clear window, in which it stays under 1 just above the plasmon, is looked for only where the plasmon lies under 5 eV.", "At 633 nm, depending on the polarisation, it reflects 75% across c and 73% along c, a contrast of 2 points.", "The absorption of a small sphere of it in water has no strong, clear peak between 0.5 and 5 eV, but rises to 144 μm² per μm³ by 5 eV. The sphere's plasmon needs ε₁ near −3.5 and a small ε₂."]}, "run_times": {"this_property": ["r²SCAN single point with independent-particle optics (9 atoms, 192 k-points, 234 bands, k·p interpolation between the k-points): 92 s on 4 vCPUs (AMD EPYC)."]}}